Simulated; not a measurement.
{"formula": "La5SnGe2", "space_group": "I4/mcm", "property": "orbital make-up of the electronic states", "method": {"name": "r²SCAN, with Löwdin's projections of the states", "program": "our DFT code", "known_error": "In our tests on 61 crystals, our DFT code and VASP agreed within 0.05 eV on a centre and 1 point on a share nine times in ten, but another choice of orbitals often changes a share by 10 to 60% of itself, and typically moves a centre by 0.1 eV, or by 0.3 for an early metal's d and 0.7 for a metal's p."}, "notes": ["Our DFT code projects the states on free atoms' orbitals, made orthogonal by Löwdin's method, and our own script averages over energy, so counts and shares are approximate.", "A shell's centre is the mean energy of the middle 80% of its filled states, over all its element's atoms, and its marks are the means around their 10% and 90% points. Its count includes its share of the bonds, so a formally empty shell has one too.", "Energies are from the Fermi level, and states are counted down to −12 eV, or −17 for La 5d, Sn 5s, Sn 5p, Ge 4s and Ge 4p. A shell may have gaps between its marks, so its centre is a mean and needn't be a level. Weight in a distant band can pull a mark far out, and the centre too.", "Densities of states are of both spins, and are converged to about 5%, except beside narrow peaks and in dips. Those at the Fermi level are averaged over about 0.1 eV, so beside a steep edge they take in its tail.", "The rest of the states lies in shells that aren't named, such as most elements' outer s, or in no orbital, as between the atoms. Most metals' empty p shells aren't projected on, so their neighbours' counts and shares take in part of that weight.", "The d shell of La is wide enough to take in part of the neighbours' states, so its weight in the filled states and at the Fermi level can be too high.", "The f shell of La is empty in the free atom, so its count is mixed in from other states, and its weight in the filled states and at the Fermi level depends much on the projection.", "These states are calculated without spin–orbit coupling, which would split Sn 5p.", "The remaining notes are on the crystal's structure and ground state.", "r²SCAN can give a metal moments that are too large, or that the real one lacks, and can choose the wrong order."], "structure": {"cell": {"a": 8.372, "c": 14.426}, "sites": [["La", "4c", 0, 0, 0], ["La", "16l", 0.1576, 0.6576, 0.1406], ["Sn", "4a", 0, 0, 0.25], ["Ge", "8h", 0.3523, 0.8523, 0]], "relaxed_in": "r²SCAN", "starting_structure": "a calculated one from the Alexandria database"}, "values": {"filled_shells": {"La 5d": {"electrons_per_atom": 2.1, "centre_eV": -1.59, "lower_mark_eV": -5.3, "upper_mark_eV": -0.3}, "La 4f": {"electrons_per_atom": 0.1, "centre_eV": -1.17, "lower_mark_eV": -3.4, "upper_mark_eV": -0.2}, "Sn 5s": {"electrons_per_atom": 1.4, "centre_eV": -6.96, "lower_mark_eV": -7.1, "upper_mark_eV": -6.5}, "Sn 5p": {"electrons_per_atom": 3.1, "centre_eV": -1.59, "lower_mark_eV": -2.6, "upper_mark_eV": -0.8}, "Ge 4s": {"electrons_per_atom": 1.4, "centre_eV": -7.87, "lower_mark_eV": -8.3, "upper_mark_eV": -6.9}, "Ge 4p": {"electrons_per_atom": 2.9, "centre_eV": -1.73, "lower_mark_eV": -2.7, "upper_mark_eV": -0.8}}, "states_at_the_fermi_level_per_eV_per_atom": 0.86, "mean_states_per_eV_per_atom_in_ranges_from_the_fermi_level": {"−1.5 to 0 eV": 0.84, "−0.3 to 0 eV": 0.66, "0 to 0.3 eV": 0.9, "0 to 1.5 eV": 1.15}, "shares_at_the_fermi_level_percent": {"La 5d": 78, "Ge 4p": 7, "La 4f": 6, "Sn 5p": 2, "the rest": 7}, "states_at_the_fermi_level_per_eV_per_atom_of_its_element": {"La 5d": 1.07, "La 4f": 0.088, "Sn 5s": 0.011, "Sn 5p": 0.13, "Ge 4s": 0.015, "Ge 4p": 0.23}}, "ground_state": {"method": "r²SCAN", "program": "our DFT code", "energy_above_hull_meV_per_atom": 14, "magnetic_order": "ferromagnetic", "kind_of_order_is_decided_in_this_method": false}, "notes_on_the_results": {"notes": ["Within 1.5 eV of the Fermi level the density of states, per eV and atom and averaged over about 0.1 eV, is highest (1.99) at the upper end of that range. Within 1.5 eV of the Fermi level it is lowest (0.33) at −0.45 eV."]}, "run_times": {"this_property": ["Our DFT code, r²SCAN single point with density of states (16 atoms, 5×5×5 k-mesh, 9×9×9 k-mesh for the density of states, spin-polarised): 1.7 min on 16 vCPUs (Intel Xeon)."]}}